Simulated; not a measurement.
{"formula": "Cs3GaO3", "space_group": "C2/m", "property": "electric field gradients and quadrupole couplings", "method": {"name": "r²SCAN", "program": "dft", "known_error": "In our tests on 74 crystals, 83 quadrupole couplings of various elements lay typically 10% from the measured ones, and within 25% four times in five, though small ones can be far off."}, "notes": ["The gradients are for atoms at rest. Vzz is the tensor's principal value of largest size. A coupling is the size of eQVzz/h, for the isotope's tabulated quadrupole moment Q (Stone, IAEA, INDC(NDS)-0833, 2021). A site's number counts its element's sites in the structure's order.", "The remaining notes are on the crystal's structure and ground state.", "The gap in r²SCAN is typically 20 to 30% too narrow, by our tests."], "caution": "Some of these results are doubtful; see the notes after them.", "structure": {"cell": {"a": 7.685, "b": 12.134, "c": 7.286, "beta": 105.73}, "sites": [["Cs", "4g", 0, 0.2035, 0], ["Cs", "4h", 0, 0.2591, 0.5], ["Cs", "4i", 0.3722, 0, 0.1629], ["Ga", "4i", 0.1553, 0, 0.6519], ["O", "4i", 0.1017, 0, 0.3767], ["O", "8j", 0.2294, 0.3748, 0.2315]], "relaxed_in": "r²SCAN", "starting_structure": "a calculated one from the Materials Project"}, "values": {"sites": {"Cs1": {"Vzz_1e21_V_per_m2": 2.86, "asymmetry": 0.44, "isotope": "133Cs", "quadrupole_coupling_size_MHz": 0.238, "highest_NQR_line_MHz": 0.05}, "Cs2": {"Vzz_1e21_V_per_m2": -3.05, "asymmetry": 0.92, "isotope": "133Cs", "quadrupole_coupling_size_MHz": 0.253, "highest_NQR_line_MHz": 0.049}, "Cs3": {"Vzz_1e21_V_per_m2": -14.7, "asymmetry": 0.72, "isotope": "133Cs", "quadrupole_coupling_size_MHz": 1.22, "highest_NQR_line_MHz": 0.247}, "Ga": {"Vzz_1e21_V_per_m2": 8.51, "asymmetry": 0.19, "Vzz_axis": "at 89° to its shortest bond (to O)", "isotope": "69Ga", "quadrupole_coupling_size_MHz": 35.2, "highest_NQR_line_MHz": 17.7}, "O1": {"Vzz_1e21_V_per_m2": 5.27, "asymmetry": 0.66, "isotope": "17O", "quadrupole_coupling_size_MHz": 3.26, "highest_NQR_line_MHz": 0.912}, "O2": {"Vzz_1e21_V_per_m2": 6.41, "asymmetry": 0.35, "isotope": "17O", "quadrupole_coupling_size_MHz": 3.97, "highest_NQR_line_MHz": 1.16}}}, "ground_state": {"method": "r²SCAN", "program": "dft", "energy_above_hull_meV_per_atom": 0, "magnetic_order": "none"}, "notes_on_the_results": {"notes": ["By Löwdin's projections, Ga's p orbital along the axis of Vzz holds 0.44 electrons, and the two across it 0.46 each on average. These counts move charge from anions to cations, so they compare only between sites with like neighbours, and to about 0.03 electron. In our tests an imbalance of under 0.2 electron followed the gradient poorly.", "Where the asymmetry is near 1, Vzz's sign and axis say little."]}, "run_times": {"this_property": ["r²SCAN single point with electric field gradients (14 atoms, 128 k-points): 6 s on 16 vCPUs (AMD EPYC).", "r²SCAN single point (14 atoms, 128 k-points): 17 s on 16 vCPUs (Intel Xeon).", "Together these used 6.1 vCPU-minutes."]}}